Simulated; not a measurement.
{"formula": "Sc6AsO12", "space_group": "R-3", "property": "electric field gradients and quadrupole couplings", "method": {"name": "r²SCAN", "program": "dft", "known_error": "In our tests on 74 crystals, none a known magnet or with a U, 83 quadrupole couplings lay typically 10% from the measured ones, but small ones can be far off, and in four salts with nearly degenerate d orbitals Fe's Mössbauer splittings were mostly 1.6 to 3 times too large."}, "notes": ["The gradients are for atoms at rest. Vzz is the tensor's principal value of largest size. A coupling is the size of eQVzz/h, for the isotope's tabulated quadrupole moment Q (Stone, IAEA, INDC(NDS)-0833, 2021). A site's number counts its element's sites in the structure's order.", "The gradients are those of the magnetic state, whose order, uneven filling of the orbitals or slight distortion can give a site a gradient or an asymmetry that the structure's symmetry forbids. Where it makes a site's atoms differ, the largest is given. An NQR line leaves out the hyperfine field of that order, which would split it.", "The remaining notes are on the crystal's structure and ground state.", "r²SCAN can give a metal moments that are too large, or that the real one lacks, and can choose the wrong order."], "caution": "Some of these results are doubtful; see the notes after them.", "structure": {"cell": {"a": 9.1, "c": 8.654}, "sites": [["Sc", "18f", 0.0471, 0.2598, 0.6485], ["As", "3a", 0, 0, 0], ["O", "18f", 0.0319, 0.2208, 0.3989], ["O", "18f", 0.0398, 0.1886, 0.8877]], "relaxed_in": "r²SCAN", "starting_structure": "a calculated one from the Alexandria database"}, "values": {"sites": {"Sc": {"Vzz_1e21_V_per_m2": -4.41, "asymmetry": 0.35, "isotope": "45Sc", "quadrupole_coupling_size_MHz": 23.5, "highest_NQR_line_MHz": 4.96}, "As": {"Vzz_1e21_V_per_m2": 1.6, "asymmetry": 0.0, "Vzz_axis": "along c", "isotope": "75As", "quadrupole_coupling_size_MHz": 12.0, "highest_NQR_line_MHz": 6.0}, "O1": {"Vzz_1e21_V_per_m2": -1.16, "asymmetry": 0.67, "isotope": "17O", "quadrupole_coupling_size_MHz": 0.72, "highest_NQR_line_MHz": 0.201}, "O2": {"Vzz_1e21_V_per_m2": 8.97, "asymmetry": 0.14, "isotope": "17O", "quadrupole_coupling_size_MHz": 5.55, "highest_NQR_line_MHz": 1.66}}}, "ground_state": {"method": "r²SCAN", "program": "dft", "energy_above_hull_meV_per_atom": 63, "magnetic_order": "ferromagnetic"}, "notes_on_the_results": {"notes": ["By Löwdin's projections, As's p orbital along the axis of Vzz holds 0.67 electrons, and the two across it 0.67 each on average. These counts move charge from anions to cations, so they compare only between sites with like neighbours, and to about 0.03 electron. In our tests an imbalance of under 0.2 electron followed the gradient poorly.", "At Sc, O1 and O2, a coarser mesh of k-points may change the gradient by up to a quarter, or by 0.04 × 10²¹ V/m² where it is small.", "The remaining notes are on the crystal's structure and ground state.", "The ground state's Fermi level lies about 0.1 eV below a gap of about 4.2 eV, with 1 hole between them for every 19 atoms. The crystal's carriers and moments are those of holes in its anions' p bands. A functional without exact exchange spreads such holes too far, and so can a hybrid on the same symmetric structure. A real crystal would probably trap them, on single anions or in bonds between two, and not be a magnetic metal."]}, "run_times": {"this_property": ["r²SCAN single point with electric field gradients, 2 runs (19 atoms, spin-polarised): 32 s (540 k-points) and 66 s (1,024 k-points) on 16 vCPUs (AMD EPYC).", "r²SCAN single point (19 atoms, 540 k-points, spin-polarised): 46 s on 16 vCPUs (AMD EPYC).", "Together these used 38 vCPU-minutes."]}}